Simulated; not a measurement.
{"formula": "Ga2GeTe", "space_group": "I-42d", "property": "point defect", "of": {"defect": "Ni on Ga's site"}, "method": {"name": "r²SCAN+rVV10 supercell at one k-point, searched from several starting structures in PBEsol, corrected for its size, and set against HSE06's band edges", "program": "VASP 6.6.1, with our DFT code for the band edges and the permittivity, and pydefect 0.10.1 for the correction", "known_error": "Twenty-nine levels of Ti to Cu, nearly all in tetrahedral semiconductors, were 0.2 eV from measured ones on average, but both in gaps of over 3.5 eV were 0.8 too high; formation energies were 0.5 eV off for Schottky and Frenkel pairs, nearly all in halides, and a like calculation of neutral oxygen vacancies was 0.8 eV off."}, "notes": ["Charges from +1 to −3 were calculated, in a supercell of 48 atoms whose images lie 11.1 Å apart. There, at one mean-value k-point, away from Γ, VASP relaxed 22 defect structures with PBEsol, and then, with r²SCAN+rVV10, the best at each charge that the defect held. A relaxation stops, often at its first step in the second functional, once it is predicted to gain under 4 meV more in the first or 8 meV in the second, and that gain is counted. One that runs out of steps may have up to 50 meV left. The size correction (after Kumagai and Oba) uses a static permittivity of 15.7 to 16.3 by axis.", "Where Ni has a partly filled d or f shell, its levels are less sure, since r²SCAN misplaces such a shell.", "Only the nearest neighbours are listed, so longer bonds may be left out.", "The remaining notes are on the crystal's structure and ground state.", "Without spin–orbit coupling, a narrow gap in r²SCAN+rVV10 of a compound of Sb, Te, Hg or Tl can be too wide as well as too narrow.", "With spin–orbit coupling a gap in r²SCAN+rVV10 is usually too narrow, so it needn't be nearer the real one than the gap without."], "caution": "Some of these results are doubtful; see the notes after them.", "structure": {"cell": {"a": 5.934, "c": 11.879}, "sites": [["Ga", "8d", 0.2056, 0.25, 0.125], ["Ge", "4a", 0, 0, 0], ["Te", "4b", 0, 0, 0.5]], "relaxed_in": "r²SCAN+rVV10", "starting_structure": "a calculated one from the Alexandria database"}, "values": {"host_band_gap_eV": 1.13, "stable_charges": [0, -1, -2], "transition_levels": [{"charges": "0/-1", "above_valence_band_eV": 0.21, "below_conduction_band_eV": 0.92}, {"charges": "-1/-2", "above_valence_band_eV": 0.8, "below_conduction_band_eV": 0.34}], "formation_energy_with_fermi_level_at_valence_band_top_eV": {"0": 2.51, "-1": 2.71, "-2": 3.51, "-3": 4.82}, "formation_energy_with_fermi_level_in_mid_gap_eV": 2.15, "growth_for_these_energies": {"favours_the_defect": "most", "chemical_potentials_from_elements_at_0_K_eV": {"Ni": -1.0, "Ga": -0.06}, "in_equilibrium_with": ["solid GaGeTe from the Materials Project", "solid Ni₂Ga₃ from the Materials Project"]}, "unpaired_electrons": {"0": 1, "-1": 2, "-2": 1}, "capture_of_a_carrier": {"charge_before": -2, "captures": "hole", "zero_phonon_line_eV": 0.8, "relaxation_energy_eV": 0.12, "mean_phonon_energy_meV": 18, "huang_rhys_factor": 6.7, "classical_barrier_to_nonradiative_capture_eV": 0.97, "emission_peak_if_radiative_eV": 0.68, "emission_width_at_300_K_eV": 0.19}}, "ground_state": {"method": "r²SCAN+rVV10", "program": "our DFT code", "energy_above_hull_meV_per_atom": 0, "magnetic_order": "none"}, "notes_on_the_results": {"notes": ["Aligned by the mean electrostatic potential, HSE06's valence-band top lies 0.13 eV below r²SCAN+rVV10's, and its conduction-band bottom 0.23 eV above r²SCAN+rVV10's, whose gap is 0.77 eV with the supercell's settings. These values leave out spin–orbit coupling, which narrows the ground state's gap by 0.17 eV. Unless it is said below, a deep level stays put while those edges move, so its depth changes by that edge's shift.", "At a charge of 0 the hole has a wide orbital made of the band's own states, so that hole's energy is counted from the valence-band top, and moves with it from r²SCAN to HSE06.", "At a charge of −1, with two unpaired electrons and 62% of the atoms' spin on one Ni, it has 2 Ge at 2.32 Å and 2 Te at 2.51 Å, where Ga had 2 Ge at 2.43 Å and 2 Te at 2.73 Å, and lies 0.3 Å off the site. At a charge of −2, with one unpaired electron and 66% of the atoms' spin on one Ni, it has 2 Ge at 2.28 Å and 2 Te at 2.48 Å, where Ga had 2 Ge at 2.43 Å and 2 Te at 2.73 Å, and lies 0.3 Å off the site. At a charge of 0, with one unpaired electron and 70% of the atoms' spin on one Ni, it has 2 Ge at 2.32 Å and 2 Te at 2.50 Å, where Ga had 2 Ge at 2.43 Å and 2 Te at 2.73 Å, and lies 0.3 Å off the site.", "At a charge of −2 the defect can capture a hole from the valence-band top, which frees 0.80 eV. The atoms then move, by 2.3 amu^½ Å in mass-weighted distance, and give 0.12 eV to phonons, so the emission peaks at 0.68 eV. By the forces that set off that motion, the phonons' mean energy is 18 meV, and so the Huang–Rhys factor is 6.7. That makes the band 0.11 eV wide at half its height in the cold, and 0.19 eV at 300 K. The two states' parabolas cross 0.97 eV up, which is the classical barrier to capture without light. Any error in HSE06's gap passes into these energies. Stiff modes rule the phonons' mean energy, so the Huang–Rhys factor is a lower bound. This isn't the light of a transition within Ni's own d or f shells, which wasn't calculated. In our tests in GaN, this method's emission peaks were 0.15 to 0.9 eV too low.", "With the Fermi level at the valence-band top, the formation energy is 2.75 eV at a charge of +1. By these runs that charge is never stable, and in a larger cell the defect may not keep it."]}, "run_times": {"this_property": ["Our DFT code, r²SCAN single point, 2 runs (8 atoms): 12 s (75 k-points) and 16 s (200 k-points) on 4 vCPUs (Intel Xeon).", "Our DFT code, r²SCAN single point with band energies, 3 runs (8 atoms): from 6 s (5×5×5 k-mesh, bands at 4 k-points) to 23 s (147 k-points, bands at 3 k-points) on 4 vCPUs, summing to 51 s.", "Our DFT code, HSE06 single point with band energies (8 atoms, 75 k-points, bands at 3 k-points): 58 s on 16 vCPUs (AMD EPYC).", "Our DFT code, r²SCAN DFPT Γ-point phonons, permittivity and Born charges with their ground state (8 atoms, 200 k-points, further k-points of its own for the field's response): 3.3 min on 4 vCPUs (AMD EPYC 9R45).", "pydefect, finite-size charge corrections, 26 runs: 2 to 3 s each on 4 vCPUs, summing to 60 s.", "Its runs, timed or not, include those on the perfect crystal, and any on an element, but not those behind its hull of competing phases."]}}